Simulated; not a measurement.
{"formula": "CsRbMoSeS2", "space_group": "C2/m", "property": "effective masses", "method": {"name": "r²SCAN+rVV10 without spin–orbit coupling or phonons, as the bare bands' conductivity masses, averaged over each edge's carriers at 300 K", "program": "The DFT code and BoltzTraP2 26.3.1"}, "notes": ["A carrier's mass is the harmonic mean over directions.", "The distance to the next band is the least at one k-point, among the states within 0.1 eV of the edge.", "The moments are held in their order, which a real crystal may have lost at 300 K. Another order, even of nearly the same energy, can halve or double a heavy mass.", "Coordinates of k are in the reciprocal axes of the conventional cell.", "The remaining notes are on the crystal's structure and ground state.", "Without a U, the gap in r²SCAN+rVV10 of a compound with moments on an open d shell can be several times too narrow.", "r²SCAN+rVV10 can choose the wrong magnetic order, or give one to a crystal that really has none."], "caution": "Some of these results are doubtful; see the notes after them.", "values": {"electron_mass_mₑ": 3.6, "electron_masses_by_direction_mₑ": {"at 12° from a": 1.9, "at 12° from the normal to the ab plane": 6.0, "along b": 6.5}, "electron_density_of_states_mass_mₑ": 5.3, "effective_density_of_conduction_states_at_300_K_per_cm3": 3.1e+20, "conduction_bottom_at": "near k = (1, 0.2, −0.5)", "distance_to_the_next_conduction_band_of_its_spin_eV": 0.0, "hole_mass_mₑ": 3.5, "hole_masses_by_direction_mₑ": {"along b": 2.2, "at 7° from the normal to the bc plane": 4.4, "at 7° from c": 5.3}, "hole_density_of_states_mass_mₑ": 3.9, "effective_density_of_valence_states_at_300_K_per_cm3": 1.9e+20, "valence_top_at": "zone-boundary point k = (1, 0, 0)", "distance_to_the_next_valence_band_of_its_spin_eV": 1.17}, "structure": {"cell": {"a": 13.782, "b": 7.121, "c": 10.055, "beta": 126.44}, "sites": [["Cs", "4i", 0.2127, 0, 0.8276], ["Rb", "4i", 0.4221, 0, 0.6441], ["Mo", "4i", 0.1082, 0, 0.1652], ["Se", "4i", 0.1115, 0, 0.4037], ["S", "4g", 0, 0.2543, 0], ["S", "4i", 0.2965, 0, 0.2377]], "relaxed_in": "r²SCAN+rVV10", "starting_structure": "a calculated one from the Open Quantum Materials Database"}, "ground_state": {"method": "r²SCAN+rVV10", "program": "dft", "energy_above_hull_meV_per_atom": 31, "magnetic_order": "antiferromagnetic"}, "notes_on_the_results": {"notes": ["HSE06 puts the conduction bottom at zone-boundary point k = (1, 0, −0.5), so the electrons' masses may differ from these.", "The gap of these bands, 0.51 eV, is well under HSE06's, 1.28, but HSE06 can overstate the gaps of such compounds, so either may be the nearer.", "The real crystal may be a metal, without these band edges.", "The remaining notes are on the crystal's structure and ground state.", "The crystal's relaxation began in space group P-1 with 12 atoms in the primitive cell, and ended within 0.03 Å of the higher symmetry of space group C2/m."], "on_the_method": {"known_error": "We have no test on magnets or on bands as narrow as its electrons' and holes', whose masses depend strongly on the functional, and whose real carriers often hop as small polarons."}}, "run_times": {"this_property": ["r²SCAN+rVV10 single point with band energies, 6 runs (12 atoms, 108 k-points, spin-polarised): from 33 s (bands at 1 k-point) to 2.5 min (bands at 302 k-points) on 16 vCPUs, summing to 9.5 min.", "BoltzTraP2, band interpolation and Boltzmann transport (12 atoms, 8 bands, 592 irreducible k-points): 6 s on 4 vCPUs (AMD EPYC).", "Together these used 2.5 vCPU-hours."]}}